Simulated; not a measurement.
{"formula": "Tl3ZrSb3S8", "space_group": "R-3m", "property": "relaxed structure and formation energy", "method": {"name": "r²SCAN+rVV10", "program": "our DFT code"}, "notes": ["The values with spin–orbit coupling rest on a further run, with no atom moved. All the others leave it out. In our tests on six compounds, our DFT code and VASP differed by 0.01 eV per atom on average in the coupling's effect on the formation energy.", "The hull is built from a list of measured and predicted phases of these elements, in the same method. Most of those were relaxed by a learned potential and then loosely by DFT, which in a few left the potential's cell as it was.", "In our tests the cohesive energies of 22 transition metals missed by 0.4 eV per atom on average, and a compound carries its elements' errors in proportion.", "Without spin–orbit coupling, which lowers free atoms of Tl, Pb, Bi and Po, the cohesive energy is too high.", "A label such as S1 counts that element's sites, in the structure's order.", "Our list of phases has no other structure of this formula, so none was compared.", "Without spin–orbit coupling, a narrow gap in r²SCAN+rVV10 of a compound of Sb, Te, Hg or Tl can be too wide as well as too narrow.", "With spin–orbit coupling a gap in r²SCAN+rVV10 is usually too narrow, so it needn't be nearer the real one than the gap without."], "caution": "Some of these results are doubtful; see the notes after them.", "structure": {"cell": {"a": 7.844, "c": 22.214}, "sites": [["Tl", "9d", 0.5, 0, 0.5], ["Zr", "3a", 0, 0, 0], ["Sb", "9e", 0.5, 0, 0], ["S", "6c", 0, 0, 0.2639], ["S", "18h", 0.1589, 0.8411, 0.0653]], "relaxed_in": "r²SCAN+rVV10", "before_relaxation": {"source": "a calculated one from the Alexandria database", "space_group": "R-3m", "cell": {"a": 7.93, "c": 22.535}, "sites": [["Tl", "9d", 0.5, 0, 0.5], ["Zr", "3a", 0, 0, 0], ["Sb", "9e", 0.5, 0, 0], ["S", "6c", 0, 0, 0.2646], ["S", "18h", 0.1586, 0.8414, 0.0643]]}}, "values": {"formation_energy_eV_per_atom": -0.667, "energy_above_hull_meV_per_atom": 27, "cohesive_energy_eV_per_atom": 3.74, "band_gap_eV": 0.6, "gap_is_direct": false, "least_direct_gap_eV": 0.66, "density_g_per_cm3": 5.58, "volume_Å3_per_atom": 26.31, "magnetic_order": "none", "formation_energy_with_spin_orbit_eV_per_atom": -0.631, "band_gap_with_spin_orbit_eV": 0.45, "least_direct_gap_with_spin_orbit_eV": 0.51, "dimensions_of_bonding": 3, "is_polar": false, "nearest_neighbours_Å": {"Zr–S": 2.6, "Sb–S": 2.73, "Tl–S": 3.13}, "neighbours": {"Tl": "6 S (2 at 3.13 and 4 at 3.16 Å) [TlS₆ octahedron, angles 73 to 107°]", "Zr": "6 S at 2.60 Å [ZrS₆ octahedron]", "Sb": "6 S (4 at 2.73 and 2 at 2.74 Å) [SbS₆ octahedron, angles 83 to 97°]", "S1": "3 Sb at 2.74 Å and 3 Tl at 3.13 Å", "S2": "1 Zr at 2.60 Å, 2 Sb at 2.73 Å and 2 Tl at 3.16 Å"}, "shortest_distances_of_other_pairs_Å": {"Tl–Tl": 3.92, "Zr–Sb": 3.92, "Sb–Sb": 3.92}, "lowest_mixture_of_other_formulas": [{"formula": "TlSbS2", "space_group": "P-1", "share_of_atoms": 0.8, "formation_energy_eV_per_atom": -0.419}, {"formula": "ZrS2", "space_group": "P-3m1", "share_of_atoms": 0.2, "formation_energy_eV_per_atom": -1.796, "structure_is_from": "the Materials Project"}], "energy_above_that_mixture_meV_per_atom": 27}, "notes_on_the_results": {"notes": ["A learned potential took the relaxation's first steps, and DFT finished it. Its relaxation looked for no distortion of lower symmetry, except any that an order of spins or orbitals brings. A separate calculation of its harmonic phonons, in the same method, gave an imaginary mode. That may mean that the crystal would distort at 0 K. These values are for the structure as given.", "With a gap as narrow as this crystal's, r²SCAN+rVV10 can put the wrong valley lowest, as it does in Ge.", "Through its 6 S, Tl shares edges with 4 Tl, 2 Zr and 4 Sb, and corners with 6 Sb. Through its 6 S, Zr shares edges with 6 Tl and 6 Sb. Through its 6 S, Sb shares edges with 4 Tl, 2 Zr and 4 Sb, and corners with 6 Tl.", "The formation energy is relative to hcp Tl, ω-Zr (lower in r²SCAN+rVV10 than its usual form), rhombohedral Sb and orthorhombic S₈.", "No moments survive from a start with parallel spins.", "The band gap is indirect, from the zone-boundary point k = (0, 0.5, 1) to Γ. The least direct gap lies at Γ. Here k is in the reciprocal axes of the conventional cell.", "Spin–orbit coupling changes the gap by at most a third, and on average narrows the direct gaps by under a third of the least one, so the bands are taken not to be inverted by it."], "on_the_method": {"known_error": "On compounds with a large volume per atom in our tests, it missed measured formation enthalpies by 0.06 eV per atom and volumes by 1.7% on average. Its competing phases and elements may have used any of our builds. Put on one zero, their energies agreed within 0.13 meV per atom in nine of ten, but about one magnetic run in fifty ended in another state."}}, "run_times": {"relaxation_and_ground_state": ["The learned potential PET-MAD, first guess at the structure, which DFT may not use (15 atoms): 13 s on 4 vCPUs (AMD EPYC).", "Our DFT code, r²SCAN+rVV10 single point, 3 runs (15 atoms): from 15 s (25 k-points, spin-polarised) to 32 s (128 k-points) on 4 vCPUs (Intel Xeon), summing to 63 s.", "Our DFT code, r²SCAN+rVV10 relaxation, 2 runs (15 atoms): 9 s (4×4×4 k-mesh, 6 steps) and 9 s (100 k-points, 2 steps) on 16 vCPUs (Intel Xeon).", "Our DFT code, r²SCAN+rVV10 single point with band energies (15 atoms, 4×4×4 k-mesh, bands at 60 k-points): 18 s on 16 vCPUs (Intel Xeon).", "Our DFT code, r²SCAN+rVV10 single point with band energies (15 atoms, 4×4×4 k-mesh, bands at 8 k-points): 25 s on 4 vCPUs (Intel Xeon).", "Our DFT code, r²SCAN+rVV10+SOC single point with band energies, 2 runs (15 atoms, 50 k-points): 13 s (bands at 7 k-points) and 15 s (with a search for the band edges over many further k-points) on 16 vCPUs (Intel Xeon).", "Together these used 24 vCPU-minutes."]}}